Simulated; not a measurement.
{"formula": "Zn2Si2As3P", "space_group": "C2", "property": "Seebeck coefficient against doping and temperature", "of": {"carriers": "electrons"}, "method": {"name": "Boltzmann equation at a constant relaxation time, on HSE06's bands with spin–orbit coupling, as our own script fitted them to its levels and r²SCAN's", "program": "The DFT code and BoltzTraP2 26.3.1"}, "notes": ["BoltzTraP2 interpolated the bands from 545 k-points that symmetry leaves distinct, and misses further points near the edges by about 2 meV.", "Each mass is that of one parabolic band with as many electrons and the same conductivity or Seebeck coefficient.", "The values without an axis are for grains of all orientations side by side. In so low a symmetry the axes are the conductivity's principal ones, which are found anew at each doping and temperature.", "While one sign of carrier conducts, the coefficient depends on how the relaxation time changes with energy, and not on its length. The second set of values has scattering in proportion to the density of states, which in doped crystals missed measurements by more, nearly always falling short, and sometimes had the wrong sign.", "Doping only moves the Fermi level in the static crystal's bands, which is crude at 10²¹ per cm³. Phonon drag and polarons are left out, and whether the crystal can be so doped or so heated isn't calculated.", "The remaining notes are on the crystal's structure and ground state.", "The gap in r²SCAN is typically 20 to 30% too narrow, by our tests."], "caution": "Some of these results are doubtful; see the notes after them.", "structure": {"cell": {"a": 12.112, "b": 5.557, "c": 5.537, "beta": 116.85}, "sites": [["Zn", "4c", 0.1212, 0, 0.8621], ["Si", "4c", 0.1232, 0.514, 0.3786], ["As", "2a", 0, 0.2726, 0], ["As", "4c", 0.2499, 0.7599, 0.2611], ["P", "2b", 0, 0.74, 0.5]], "relaxed_in": "r²SCAN", "starting_structure": "a calculated one from the Materials Project"}, "values": {"net_doping_per_cm3": [1e+18, 1e+19, 1e+20, 1e+21], "seebeck_coefficient_microvolt_per_K": {"300 K": [-467, -277, -119, -36], "600 K": [-575, -379, -194, -74], "900 K": [-639, -442, -252, -110]}, "seebeck_coefficient_with_scattering_by_density_of_states_microvolt_per_K": {"300 K": [-365, -185, -74, -7], "600 K": [-494, -300, -135, -22], "900 K": [-561, -364, -181, -43]}, "seebeck_coefficient_by_axis_microvolt_per_K": {"best conducting": {"300 K": [-454, -264, -107, -31], "600 K": [-562, -366, -185, -66], "900 K": [-632, -435, -251, -115]}, "second": {"300 K": [-450, -263, -134, -39], "600 K": [-592, -395, -202, -79], "900 K": [-644, -446, -247, -104]}, "third": {"300 K": [-509, -313, -117, -39], "600 K": [-572, -376, -196, -79], "900 K": [-642, -445, -256, -111]}}, "conductivity_over_relaxation_time_1e18_per_ohm_m_s": {"300 K": [0.078, 0.77, 7.1, 57], "600 K": [0.07, 0.7, 6.7, 57], "900 K": [0.065, 0.65, 6.4, 56]}, "conductivity_over_relaxation_time_by_axis_1e18_per_ohm_m_s": {"best conducting": {"300 K": [0.096, 0.93, 7.8, 60], "600 K": [0.077, 0.77, 7.0, 58], "900 K": [0.069, 0.68, 6.6, 57]}, "second": {"300 K": [0.078, 0.75, 7.2, 57], "600 K": [0.068, 0.68, 7.0, 57], "900 K": [0.067, 0.67, 6.5, 56]}, "third": {"300 K": [0.059, 0.62, 6.4, 55], "600 K": [0.065, 0.65, 6.1, 55], "900 K": [0.061, 0.6, 5.9, 54]}}, "undoped_seebeck_coefficient_microvolt_per_K": {"900 K": -99}, "undoped_seebeck_coefficient_with_scattering_by_density_of_states_microvolt_per_K": {"900 K": 42}, "undoped_seebeck_coefficient_by_axis_microvolt_per_K": {"best conducting": {"900 K": -14}, "second": {"900 K": -156}, "third": {"900 K": -134}}, "undoped_conductivity_over_relaxation_time_1e18_per_ohm_m_s": {"900 K": 0.00014}, "undoped_conductivity_over_relaxation_time_by_axis_1e18_per_ohm_m_s": {"best conducting": {"900 K": 0.00015}, "second": {"900 K": 0.00014}, "third": {"900 K": 0.00013}}, "undoped_carriers_of_each_sign_per_cm3": {"900 K": 1200000000000000.0}, "fermi_level_above_the_conduction_band_bottom_eV": {"300 K": [-0.06, 0.0, 0.09, 0.35], "600 K": [-0.2, -0.08, 0.06, 0.34], "900 K": [-0.36, -0.18, 0.01, 0.31]}, "conductivity_mass_in_electron_masses": {"300 K": [0.36, 0.37, 0.4, 0.49], "600 K": [0.4, 0.4, 0.42, 0.5], "900 K": [0.43, 0.43, 0.44, 0.51]}, "seebeck_mass_in_electron_masses": {"300 K": [0.81, 0.84, 0.96, 1.2], "600 K": [0.94, 0.95, 0.99, 1.3], "900 K": [1.0, 1.0, 1.1, 1.3]}, "highest_power_factor_over_relaxation_time_1e10_W_per_m_K2_s": {"300 K": 10, "600 K": 31, "900 K": 68}, "doping_at_that_power_factor_per_cm3": {"300 K": 9e+19, "600 K": 1e+21, "900 K": 1e+21}, "seebeck_coefficient_at_that_power_factor_microvolt_per_K": {"300 K": -126, "600 K": -74, "900 K": -110}, "with_a_coefficient_of_at_least_100_microvolt_per_K": {"highest_power_factor_over_relaxation_time_1e10_W_per_m_K2_s": {"600 K": 29}, "doping_at_that_power_factor_per_cm3": {"600 K": 5e+20}, "seebeck_coefficient_at_that_power_factor_microvolt_per_K": {"600 K": -100}}, "gap_of_these_bands_eV": 1.74}, "ground_state": {"method": "r²SCAN", "program": "dft", "energy_above_hull_meV_per_atom": 4, "magnetic_order": "none"}, "notes_on_the_results": {"notes": ["The bands are r²SCAN's, corrected by a fit to HSE06's own levels at 51 k-points. Near the edges the fit misses a point that is left out of it by about 2 meV, on average.", "The bands have a gap of 1.74 eV, against a gap of 1.38 eV in r²SCAN with spin–orbit coupling.", "Within 0.3 eV of their bottom, the conduction bands have minima at Γ (one valley), at a point near k = (1.11, 0, −0.13) (2 valleys, 0.02 eV higher), at a point near k = (0.99, 0.15, 0) (2 valleys, 0.07 eV higher) and at a point near k = (1, 0.06, 0) (2 valleys, 0.24 eV higher). Here k is in the reciprocal axes of the conventional cell. Valleys with a barrier of under 15 meV between them count as one.", "The undoped values hang on the gap, and the coefficient above all on the assumption that electrons and holes have the same relaxation time. At 900 K the two sets disagree even in its sign, so the bands alone don't settle it. At 900 K they hold only for a perfect crystal, since a real one's defects can outnumber so few carriers. At 900 K the coefficient can be tens of μV/K off, since the sums count no state over 18 kT from the Fermi level. At 300 and 600 K the gap is too wide for the sums to give them.", "The highest power factor is sought among the dopings of 10¹⁷ to 10²¹ per cm³ that give the coefficient the carriers' own sign, and leave the Fermi level within 0.5 eV of the gap. At 600 and 900 K it is still rising at one of those limits. At 600 K its coefficient is under 100 μV/K in size, so the carriers' own conduction of heat would leave a poor thermoelectric."], "on_the_method": {"known_error": "In our only tests with gaps over 1 eV in r²SCAN, on three oxides and TiCoSb, whose gaps reach 2.2 eV, it fell short of all 14 measured coefficients, typically by a third."}}, "run_times": {"this_property": ["r²SCAN+SOC single point with band energies, 7 runs (8 atoms, 60 k-points): from 11 s (bands at 12 k-points) to 35 s (bands at 129 k-points) on 16 vCPUs, summing to 3.1 min.", "Gaussian-process model of a hybrid's correction to the bands, 3 runs: 2 to 3 s each on 4 vCPUs (AMD EPYC), summing to 7 s.", "HSE06+SOC single point with band energies, 2 runs (8 atoms, 30 k-points, light settings): 2.4 min (bands at 22 k-points) and 2.5 min (bands at 17 k-points) on 16 vCPUs (AMD EPYC).", "BoltzTraP2, band interpolation and Boltzmann transport (8 atoms, 16 bands, 545 irreducible k-points): 14 s on 4 vCPUs (AMD EPYC).", "BoltzTraP2, band interpolation and search for valleys (8 atoms, 16 bands, 545 irreducible k-points): 9 s on 4 vCPUs (AMD EPYC).", "Together these used 2.2 vCPU-hours."]}}